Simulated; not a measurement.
{"step": "HCOOH* → CHOH* + O*", "covered_by": "PhEt*, 3 in the cell, or 1.8 a nm²", "abbreviations": {"PhEt": "ethylbenzene, C8H10"}, "face": "Ru(10-15)", "about": "Part of a network of reactions for the thermal atomic layer deposition of Ru on itself. The slab was cut from the crystal at rev-vdW-DF2's lattice (a = 2.711, c = 4.276 Å), and is 7.2 Å thick, with its lowest 50% of atoms held. It has narrow (0001) terraces, between steps of both close-packed sorts. In rev-vdW-DF2's tests of this slab with Cl, CO and an adatom, a finer k-mesh than the energies' moved an energy of adsorption by up to 0.01 eV (0.6%), a wider cell (where the site was the same) by 0.01 eV (0.6%), and more held layers by 0.13 eV (7.0%), where the percentages are of those energies' mean size.", "method": "Plane-wave PAW DFT in our DFT code. rev-vdW-DF2 made the structures and vibrations, from starts that learned potentials proposed, and r²SCAN+rVV10, optB88-vdW and RPBE are single points on those structures. optB88-vdW is close kin to rev-vdW-DF2, so their agreement shows little. RPBE has no dispersion, so it binds large fragments too weakly, to the slab and to each other. A star marks what is adsorbed. Energies are electronic, with no zero-point energy unless they say so. PET-MAD ran with D3 dispersion. The slab is Ru100, with its lowest 50 atoms held, in a cell of 1.69 nm² by 25 Å, with a dipole correction. Its k-mesh is 2×2 shifted for structures and 2×2 shifted for energies, which are extrapolated from a Gaussian smearing of 0.2 eV. Each energy had a search for lower electronic states. rev-vdW-DF2's also tested for a magnet, and the other methods have spin only where it found one. In a bond or a structure the slab's atoms are marked (s) and the layer's (l), and z is from the slab's highest atom under the layer alone. Atoms count as bonded within 1.22 times the sum of their covalent radii plus 0.1 Å, and hollows of different stacking aren't told apart. Wavenumbers are with the slab held still, so by the reduced mass the stretch of a bond to one of its atoms is too low, by up to about half where that atom is much the lighter. The layer is held still too, so the stretch of a heavy atom's bond to one of its light atoms can be several times too low. The layer's copies are spectators, and whatever the equation names is added to them. Every structure has that same count, which stay whole on the slab but are arranged anew, and its energy is taken against the layer alone, as its own search arranged it, which needn't be the lowest way. What is added can squeeze the spectators into the rest of a small cell, which can cost more than on a wide face at this coverage. Only a metal atom that is added, bare or in a complex, may bond to spectators, and not if one of its ligands is their like. Any other bond to one counts as another species, and so as another step. Whether such a layer would form, or last at a process's temperature, isn't tested here. Each reactant and product is at its lowest found, in a cell of its own with the whole layer.", "the_layer_alone_in_rev-vdW-DF2": {"copies_by_their_bonds": {"C to 1 Ru (×6)": 2, "C to 1 Ru (×5)": 1}}, "search": "The learned potential PET-MAD began 18 scans and 40 guesses with the bonds half made, tried tops in 64 further arrangements of the spectators, and refined the lowest. DFT tried 3 of its lowest paths, and a lower one may exist. Moves between sites, of the spectators too, are taken to be faster than the step.", "known_errors": ["Against 15 barriers of small molecules on Ru, Rh, Ir and NiAl, derived from measurements (three are those of functionals that match molecular beams, one of them RPBE), the mean absolute error was 0.41 eV (46% of the mean size) in rev-vdW-DF2, 0.50 (55%) in r²SCAN+rVV10, 0.35 (39%) in optB88-vdW and 0.16 (18%) in RPBE. On average rev-vdW-DF2 put the 7 from the gas 0.56 eV (77%) too low, the 5 splittings on the surface 0.29 eV (31%) too low and the 3 recombinations 0.28 eV (22%) too high. In rev-vdW-DF2, 29 differences between them of over 0.2 eV (0.87 on average) were 58% off, and 86% had the right sign. So rev-vdW-DF2 missed our pass mark (0.2 eV and 25%, with differences under 50% off and 85% right in sign). RPBE met it. Trends between faces are barely tested. No measured case had a halogen, a precursor or a large ligand, or was on Mo or a silicide.", "That check is of clean faces. Among spectators only two values were checked, water's binding among O on Ru and CO's barrier to burning among O on Rh (with 0.44 of a layer, against the measured 0.5), and the mean absolute error was 0.18 eV (20% of the mean size) in rev-vdW-DF2, 0.33 (37%) in r²SCAN+rVV10, 0.18 (21%) in optB88-vdW and 0.27 (30%) in RPBE. These are too few for a pass.", "A lower arrangement may exist. A fragment that is no step's reactant has seldom had such a start.", "Of 161 random states and tops on covered faces, a search twice as long from another seed found one lower by over 0.1 eV for 29 (18%), by 1.12 eV at most, and only a higher one for 25. It found one for 1 of the 2 that had none.", "In 14 random cases with no spin in the narrower cells, VASP's r²SCAN+rVV10 gave the saddles' heights over their two ends within 0.008 eV of this program's on average (1.0% of their mean size), and 0.04 eV at worst."], "outcome": "The top is a saddle that was converged on DFT's forces, with a negative curvature along its mode. DFT relaxations from its two sides gave the structures before and after it. Those could stop at 0.05 eV/Å, so either may be a shelf and no true minimum.", "top_above_the_reactants_eV": {"covered": {"rev-vdW-DF2": 0.75, "r²SCAN+rVV10": 0.81, "optB88-vdW": 0.74, "RPBE": 0.91, "range": "0.17 eV, 21% of their mean size (0.07 eV without RPBE)"}, "clean": {"rev-vdW-DF2": 0.75, "r²SCAN+rVV10": 0.86, "optB88-vdW": 0.74, "RPBE": 0.87}}, "top_above_the_free_molecule_eV": {"covered": {"rev-vdW-DF2": -0.49, "r²SCAN+rVV10": -0.67, "optB88-vdW": -0.53, "RPBE": 0.59, "range": "1.26 eV, 221% of their mean size (0.18 eV without RPBE)", "signs": "differ, but only by RPBE's"}, "clean": {"rev-vdW-DF2": -0.56, "r²SCAN+rVV10": -0.74, "optB88-vdW": -0.55, "RPBE": 0.35}}, "top_above_the_products_eV": {"covered": {"rev-vdW-DF2": 1.47, "r²SCAN+rVV10": 1.52, "optB88-vdW": 1.43, "RPBE": 1.72, "range": "0.29 eV, 19% of their mean size (0.09 eV without RPBE)"}, "clean": {"rev-vdW-DF2": 1.34, "r²SCAN+rVV10": 1.44, "optB88-vdW": 1.33, "RPBE": 1.44}}, "reaction_energy_eV": {"covered": {"rev-vdW-DF2": -0.72, "r²SCAN+rVV10": -0.72, "optB88-vdW": -0.69, "RPBE": -0.81, "range": "0.12 eV, 16% of their mean size (0.03 eV without RPBE)", "signs": "agree"}, "clean": {"rev-vdW-DF2": -0.59, "r²SCAN+rVV10": -0.57, "optB88-vdW": -0.59, "RPBE": -0.57}}, "rise_of_the_top_from_the_clean_face_eV": {"rev-vdW-DF2": 0.07, "r²SCAN+rVV10": 0.07, "optB88-vdW": 0.02, "RPBE": 0.25, "range": "0.23 eV, 224% of their mean size (0.05 eV without RPBE)", "signs": "too near zero to tell"}, "rates": {"about": "By transition-state theory, at kT/h over the highest in free energy of the top and the two sides, with no tunnelling, diffusion or count of equivalent paths. Where two fragments meet, a constant is per site, and is to be multiplied by both coverages. The adsorbate's atoms vibrate harmonically on a rigid slab, with imaginary modes and those under 50 cm⁻¹ raised to that, which understates the entropy of what is loosely bound. They leave out the layer's own vibrations and the entropy of its arrangements.", "°C": [200, 300, 400], "forward": {"rev-vdW-DF2_zero_point_change_to_the_top_eV": -0.04, "rev-vdW-DF2_prefactor_over_the_top_at_300_°C_per_s": "2.0e+12", "log10_rate_constant_per_s": {"rev-vdW-DF2": [4.7, 6.1, 7.0], "r²SCAN+rVV10": [4.1, 5.5, 6.6], "optB88-vdW": [4.8, 6.2, 7.1], "RPBE": [3.0, 4.6, 5.8], "range": [1.8, 1.6, 1.3], "range_without_RPBE": [0.7, 0.7, 0.5]}}, "backward": {"rev-vdW-DF2_zero_point_change_to_the_top_eV": 0.01, "rev-vdW-DF2_prefactor_over_the_top_at_300_°C_per_s": "2.9e+12", "log10_rate_constant_per_s": {"rev-vdW-DF2": [-3.4, -0.6, 1.3], "r²SCAN+rVV10": [-3.9, -1.1, 0.9], "optB88-vdW": [-2.9, -0.2, 1.6], "RPBE": [-6.0, -2.8, -0.5], "range": [3.1, 2.6, 2.1], "range_without_RPBE": [1.0, 0.9, 0.7]}}, "from_the_gas": {"about": "Of an ideal gas that is trapped at every collision, and then either leaves or takes this step, on 15 sites a nm². It assumes a free way to where the path begins, which may be a ready hole in the layer, so the real chance may be orders of magnitude lower.", "collisions_per_site_and_s_at_10_Pa": [12000.0, 11000.0, 10000.0], "log10_chance_per_collision_if_the_way_in_is_free": {"rev-vdW-DF2": [-0.1, -0.3, -0.7], "r²SCAN+rVV10": [0.0, 0.0, -0.1], "optB88-vdW": [0.0, -0.2, -0.5], "RPBE": [-10.7, -9.6, -8.7], "range": [10.7, 9.6, 8.6], "range_without_RPBE": [0.1, 0.3, 0.6]}}}, "in_rev-vdW-DF2": {"apart": {"HCOOH*": "O to 1 Ru (×2); C to 1 Ru", "CHOH*": "C to 2 Ru", "O*": "O to 2 Ru"}, "along_the_path": {"before": {"eV_against_the_top_on_the_structures_mesh": -0.54, "parting_O1–C2_Å": 1.38, "bonded": "O to 2 Ru; C to 1 Ru"}, "top": {"eV_against_the_top_on_the_structures_mesh": 0.0, "parting_O1–C2_Å": 1.96, "bonded": "O to 2 Ru; C to 1 Ru"}, "after": {"eV_against_the_top_on_the_structures_mesh": -0.93, "parting_O1–C2_Å": 2.88, "bonded": "O to 2 Ru; C to 2 Ru"}}, "at_the_top": {"bonds_to_the_slab_Å": {"O1–Ru(s)": [1.9, 2.08], "C2–Ru(s)": [2.0]}, "own_bonds_Å": {"C2–H3": 1.1, "C2–O4": 1.32, "O4–H5": 1.01}, "bader_charge_e": -0.76, "bader_charges_e": {"O1": -0.84, "C2": 0.6, "H3": 0.07, "O4": -1.11, "H5": 0.52}, "work_function_eV": {"the_layer_alone": 3.6, "with_it": 3.65}, "wavenumbers_cm-1": "252i 98 112 258 282 324 455 526 671 954 1172 1236 1365 2977 3020", "to_the_nearest_spectators_Å": ["H3–H(l) 2.27", "O1–H(l) 2.50", "C2–C(l) 3.36"], "structure_Å": "O1 0.00 0.00 1.36; C2 0.23 1.88 1.89; H3 -0.41 1.72 2.77; O4 1.45 2.21 2.26; H5 1.97 2.42 1.42; Ru(s) -0.43 1.54 0.02; Ru(s) 0.92 -0.92 -0.03; H(l) -2.55 2.16 3.35; H(l) -1.37 -2.09 1.46; C(l) -1.34 4.61 3.06"}}, "notes": ["Some of the clean face's values are from a cell of another width."], "doubts": ["The barrier to getting through the layer from the gas has no estimate here, and may be what limits this step.", "Some of these results are doubtful; see the notes after them."], "notes_on_the_results": {"doubts": ["In rev-vdW-DF2 1 of 4 starts of HCOOH* didn't stay as they were. The lowest of those became COOH* + H*, 0.58 eV below the given state, which may be short-lived.", "In rev-vdW-DF2 1 of 5 starts of HCOOH* on the clean face didn't stay as they were. The lowest of those became COOH* + H*, 0.36 eV below the given state, which may be short-lived."]}, "run_times": ["a search for a fragment's layers with the learned potential PET-MAD (190 atoms): 4,506 s on 16 vCPUs (AMD EPYC).", "anneals by molecular dynamics, and relaxations with a learned potential, and not DFT (154 atoms): 36 s on one shared H100.", "relaxations with a learned potential, and not DFT (154 atoms): 2 s on one shared H100.", "rev-vdW-DF2 relaxation of a slab in our DFT code, 4 runs (154 atoms): 622 to 1,296 s each on 16 vCPUs (AMD EPYC).", "rev-vdW-DF2 single point on a slab in our DFT code, with a search for lower electronic states, 4 runs (154 to 159 atoms): 62 to 994 s each on 16 vCPUs (AMD EPYC, Intel Xeon).", "a search for a fragment's poses with the learned potential PET-MAD (105 atoms): 786 s on 16 vCPUs (AMD EPYC).", "a search for a step's saddles with the learned potential PET-MAD, 2 runs (105 to 159 atoms): 1,294 to 1,904 s each on 16 vCPUs (AMD EPYC, Intel Xeon).", "a search for a fragment's poses among spectators with the learned potential PET-MAD (159 atoms): 774 s on 16 vCPUs (AMD EPYC).", "rev-vdW-DF2 search for a saddle and its ends in our DFT code, with the learned potential PET-MAD choosing the steps (159 atoms): 3,009 s on 16 vCPUs (AMD EPYC).", "r²SCAN+rVV10 single point on a slab in our DFT code, with a search for lower electronic states, 2 runs (154 to 159 atoms): 420 to 461 s each on 16 vCPUs (AMD EPYC, Intel Xeon).", "optB88-vdW single point on a slab in our DFT code, with a search for lower electronic states, 2 runs (154 to 159 atoms): 121 to 164 s each on 16 vCPUs (AMD EPYC, Intel Xeon).", "RPBE single point on a slab in our DFT code, with a search for lower electronic states, 2 runs (154 to 159 atoms): 188 to 196 s each on 16 vCPUs (Intel Xeon).", "rev-vdW-DF2 force constants of an adsorbate by finite differences in our DFT code (159 atoms): 1,976 s on 16 vCPUs (Intel Xeon)."]}